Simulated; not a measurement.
{"film": "amorphous Al₂SiO₅", "guest": "Ag", "charge": "+1", "method": "Plane-wave PAW DFT in our DFT code, at Γ, in fixed periodic cells with one added atom of the guest. Many starts were proposed by a learned potential, and r²SCAN found every structure here, with a cutoff of 330 eV, coarse grids and a held total spin. Energies are single points at those structures, with a free spin and the program's search for lower electronic states, in r²SCAN, r²SCAN+rVV10 and PBEsol at 570 eV, and in HSE06 and DD-PBE0 at 510 eV. (The cutoffs are smooth, and the program's warnings quote their upper ends, 10% higher.) Another method may prefer another site, spin or path than r²SCAN's. DD-PBE0 is PBE0 with 1/ε∞ of exact exchange, here 0.39. A full shell with a wide gap was tested for a magnetic state only in r²SCAN. There is no spin–orbit coupling, and no thermal or zero-point term. A cell's highest filled and lowest empty Kohn–Sham levels are given where they lie at the guest, shifted for its images, which can put them outside the gap.", "cells": "The film is modelled by 6 periodic cells, with no surface, which were chosen from 8 for a low energy, a wide gap and few dangling bonds. First the learned potential PET-MAD-S 1.6 quenched them from the melt at a median rate of about 70 K/ps, with springs to keep hot anions from pairing. r²SCAN, in an earlier build of our DFT code, then aged each by keeping whichever of over 100 local disturbances lowered it, and r²SCAN+rVV10 relaxed it to zero stress. This record uses 2 of them.", "check_against_measurements": "This film and charge haven't been checked. In the method's main check, which it missed, singly charged ions' barriers in SiO₂ and As₂Se₃ were about a quarter too low. Six looser comparisons were from 56% too low to 31% too high, and four disputed or doubtful measurements were missed by factors of 2 to 9.", "known_errors": "Cells' barriers scatter by a median 21% of their mean. A missed chain leaves a barrier too high, and a missed site too low. Searched twice as hard from another seed, 11 barriers under 2.8 eV moved by a mean of 7% (37% at worst). Higher ones are usually too high: 11 moved by a mean of 12% (39% at worst), mostly downwards. The RPA, at r²SCAN's structures, differed from 113 full shells' barriers by a mean of 4%, and VASP's r²SCAN from 14 barriers by 1%. In cells four times as large, 9 barriers at charge +1 moved by a mean of 1.4%, and 3 other saddles weren't found again. Real films have rarer and deeper traps, and other defects, than a few small cells do.", "film_alone": {"atoms_in_a_cell": {"Al": 28, "O": 70, "Si": 14}, "density_g_per_cm3": 2.85, "r²SCAN_permittivity_at_Γ_as_a_median_of_three_cells": {"static": 6.53, "optical": 2.55}, "gap_at_Γ_eV": {"r²SCAN": 4.64, "r²SCAN+rVV10": 4.55, "PBEsol": 3.92, "HSE06": 5.75, "DD-PBE0": 7.94}}, "definitions": "A cell's barrier is the highest top on the lowest chain of hops found that takes the guest from its lowest site to a site at least 10 Å away, and counts from the lowest site. The search, in r²SCAN, pulled the guest from the low sites in many directions, ran elastic bands between some of them, converged the saddles that mattered, and relaxed to both sides of each. The other methods were run only at the first site and r²SCAN's one or two highest tops, so they can miss their own highest. It's that atom's own barrier, with no field and no other defect. The charge is the whole cell's, and the barrier has no correction for its images. The film's strain energy is that of its atoms as they stand, with the guest taken away, over the untouched film. Its lasting change compares the last site with the first, each emptied and relaxed. Two of the film's atoms count as bonded up to 0.33 Å over their covalent radii's sum, unless both are Si, Ge, B or P and they share two or more N, O or C neighbours. A bond is listed as broken or made only if their distance also changes by over 0.5 Å, and a metal's contacts with metals, Si or Ge aren't listed.", "this_charge's_mean_energy_over_the_stablest_at_mid-gap_eV": {"r²SCAN": 0.0, "HSE06": 0.0}, "mean_barrier_eV": {"r²SCAN": 1.69, "r²SCAN+rVV10": 1.68, "PBEsol": 1.41, "HSE06": 1.69, "DD-PBE0": 1.69}, "methods_spread_percent_of_r²SCAN's": 17, "methods_agree_on_the_cells'_order": true, "rates": {"about": "log₁₀ of the rate a second of such a move, from each method's mean barrier, with an assumed prefactor of 10¹³ a second, no field, and the film and the charge unchanged. An error of 0.2 eV is 1.5 powers of ten at 400 °C.", "100 °C": {"r²SCAN": -9.8, "r²SCAN+rVV10": -9.7, "PBEsol": -6.0, "HSE06": -9.8, "DD-PBE0": -9.8, "r²SCAN's_slowest_and_fastest_cells": [-13.5, -6.2]}, "400 °C": {"r²SCAN": 0.3, "r²SCAN+rVV10": 0.4, "PBEsol": 2.4, "HSE06": 0.3, "DD-PBE0": 0.3, "r²SCAN's_slowest_and_fastest_cells": [-1.7, 2.4]}}, "by_cell": {"cell 1": {"search": "187 pulls and 15 bands met 32 sites and 8 converged saddles, in 4,059 force calls, of which the last 3,779 gained little or nothing.", "barrier_eV": {"r²SCAN": 1.96, "r²SCAN+rVV10": 1.96, "PBEsol": 1.66, "HSE06": 1.93, "DD-PBE0": 1.9, "RPA on r²SCAN's orbitals, at Γ only, with a screening cutoff of 400 eV": 1.97}, "r²SCAN": {"lowest_site": {"film's_bonds_changed": "none", "neighbours_Å": "O 2.31, O 2.46, O 2.50, O 2.54, O 2.64", "guest's_Bader_charge_e": 0.73, "cell's_moment_μB": 0, "film's_strain_energy_eV": 0.29, "atoms_within_3.6_Å_of_the_guest_xyz": "O 0.47 -1.82 -1.34; O -0.70 2.36 0.03; O 0.37 -0.93 2.29; O -2.11 0.12 1.41; O 2.42 0.85 -0.60; O -1.69 -0.70 -2.26; O 2.37 0.63 1.95; Si -0.39 -1.55 -2.71; Si 1.25 0.28 3.03; Al -2.70 -1.51 1.23; Si 2.84 1.61 0.76; Si 0.61 3.41 0.03; Si -1.79 2.75 -1.14; O 1.85 2.90 0.90"}, "highest_top": {"distance_from_the_lowest_site_Å": 3.1, "film's_bonds_changed_since_then": "none", "neighbours_Å": "O 2.16, O 2.21, O 2.36, O 2.70", "guest's_Bader_charge_e": 0.66, "cell's_moment_μB": 0, "film's_strain_energy_eV": 0.85, "atoms_within_3.6_Å_of_the_guest_xyz": "O -0.24 -0.01 -2.15; O 0.61 -1.04 1.86; O -2.01 0.00 1.24; Si 1.02 1.11 -2.15; O 2.28 0.51 -1.37; Al -0.61 -0.09 2.70; O 0.42 2.41 -1.38; Si 1.52 -2.15 1.15; O -0.78 1.74 2.18; O -1.84 -2.25 -0.38; O 2.55 -1.62 0.07; Si -2.78 -1.24 0.44; Al -2.34 1.91 1.31; O 0.64 -3.33 0.41; Si 3.16 -0.87 -1.23; Si -1.49 0.37 -3.15"}, "hops": [{"top_eV": 1.96, "neighbours_at_the_top_Å": "O 2.16, O 2.21, O 2.36, O 2.70", "next_site_eV": 0.12, "neighbours_there_Å": "O 2.24, O 2.34, O 2.52, O 2.56", "guest_moves_Å": 5.3, "film's_largest_move_Å": 0.2}, {"top_eV": 1.21, "neighbours_at_the_top_Å": "O 2.12, O 2.21, O 2.39, Al 2.88", "next_site_eV": 0.94, "neighbours_there_Å": "O 2.20, O 2.39, O 2.50, O 2.58", "guest_moves_Å": 5.8, "film's_largest_move_Å": 0.2, "lesser_sites_passed": 1}], "film's_bonds_changed_at_the_end": "none", "lasting_change_in_the_film_eV": 0.0}}, "cell 2": {"search": "573 pulls and 25 bands met 44 sites and 19 converged saddles, in 12,116 force calls, of which the last 3,691 gained little or nothing.", "barrier_eV": {"r²SCAN": 1.42, "r²SCAN+rVV10": 1.41, "PBEsol": 1.16, "HSE06": 1.45, "DD-PBE0": 1.48}, "r²SCAN": {"lowest_site": {"film's_bonds_changed": {"broken": {"Al–O": 3, "Si–O": 1}, "made": {"Al–O": 1, "Si–O": 1}}, "neighbours_Å": "O 2.36, O 2.45, O 2.53, O 2.64", "guest's_Bader_charge_e": 0.71, "cell's_moment_μB": 0, "highest_filled_level": {"over_the_film's_valence_edge_eV": -0.25, "share_on_the_guest": 0.56}, "film's_strain_energy_eV": 0.42, "atoms_within_3.6_Å_of_the_guest_xyz": "O -2.14 -0.64 -0.76; O -0.10 -1.52 -1.92; O 1.66 0.32 1.89; O 2.37 1.04 -0.50; O 0.08 -1.43 2.47; Si 2.34 1.52 1.04; O 1.05 -2.81 0.14; O 0.41 2.08 -2.27; Si 0.96 -2.63 -1.47; O -1.33 2.64 1.19; Al -1.78 -1.21 -2.39; O 1.33 2.79 1.11; Al 0.02 -3.01 1.55; Si -3.40 0.05 -0.10; Si 1.68 -0.98 2.82; O -1.50 0.47 -3.20; Al 2.25 2.04 -1.90; O -3.24 0.00 1.54"}, "highest_top": {"distance_from_the_lowest_site_Å": 3.0, "film's_bonds_changed_since_then": "none", "neighbours_Å": "O 2.13, O 2.17, O 2.45, O 2.56", "guest's_Bader_charge_e": 0.54, "cell's_moment_μB": 0, "highest_filled_level": {"over_the_film's_valence_edge_eV": -0.28, "share_on_the_guest": 0.45}, "film's_strain_energy_eV": 0.89, "atoms_within_3.6_Å_of_the_guest_xyz": "O 0.21 -1.30 1.68; O -0.42 2.02 -0.67; O 1.59 0.86 -1.66; O -2.41 -0.82 0.25; Al -0.01 1.31 -2.26; Al -1.53 -1.39 1.77; Al 1.80 -0.66 1.95; O 2.69 -0.47 0.43; Si 2.69 -0.20 -1.17; Si -1.67 2.52 0.16; O -0.08 -0.48 -3.06; O 2.09 -1.66 -1.84; O -1.45 2.38 1.79; O 1.88 0.97 2.74; O -1.86 1.12 -2.70"}, "hops": [{"top_eV": 1.42, "neighbours_at_the_top_Å": "O 2.13, O 2.17, O 2.45, O 2.56", "next_site_eV": 0.54, "neighbours_there_Å": "O 2.21, O 2.35, O 2.67, O 2.68, O 2.70", "guest_moves_Å": 5.3, "film's_largest_move_Å": 0.6, "lesser_sites_passed": 2}, {"top_eV": 1.15, "neighbours_at_the_top_Å": "O 2.21, O 2.37, O 2.68, O 2.69", "next_site_eV": 0.43, "neighbours_there_Å": "O 2.23, O 2.39, O 2.59, O 2.65", "guest_moves_Å": 0.2, "film's_largest_move_Å": 1.1}, {"top_eV": 1.3, "neighbours_at_the_top_Å": "O 2.16, O 2.20", "next_site_eV": 0.24, "neighbours_there_Å": "O 2.13, O 2.25", "guest_moves_Å": 0.5, "film's_largest_move_Å": 1.7}, {"top_eV": 1.05, "top_is": "the highest point of a pull or a band, as no saddle converged", "neighbours_at_the_top_Å": "O 2.12, O 2.21, O 2.52", "next_site_eV": 0.8, "neighbours_there_Å": "O 2.25, O 2.28, O 2.31, O 2.65", "guest_moves_Å": 3.6, "film's_largest_move_Å": 0.3}, {"top_eV": 1.2, "top_is": "a site with next to no barrier beside it", "neighbours_at_the_top_Å": "O 2.41, O 2.46, O 2.50, O 2.61, O 2.63", "next_site_eV": 1.2, "neighbours_there_Å": "O 2.41, O 2.46, O 2.50, O 2.61, O 2.63", "guest_moves_Å": 2.0, "film's_largest_move_Å": 0.3}], "film's_bonds_changed_at_the_end": {"broken": {"Al–O": 2, "Si–O": 2}, "made": {"Al–O": 4, "Si–O": 2}}, "lasting_change_in_the_film_eV": 0.92}}}, "doubts": ["Some of these results are doubtful; see the notes after them."], "notes_on_the_results": {"doubts": ["In cell 2 the guest leaves the film damaged, so a lower way probably exists, which may be a collective one."]}, "run_times": ["further relaxations at one charge, in r²SCAN at the searches' cutoff, in our DFT code, 2 runs (113 atoms): 44 to 64 s each on one H100.", "a stretch of the search for hops, in r²SCAN at the searches' cutoff, in our DFT code, 2 runs (113 atoms): 423 to 1,314 s each on one H100.", "bands that could complete a lower chain, in r²SCAN at the searches' cutoff, in our DFT code, 2 runs (113 atoms): 20 to 30 s each on one H100.", "single points in r²SCAN, with the search for lower states, in our DFT code, 6 runs (112 to 113 atoms): 39 to 446 s each on 8 vCPUs (AMD EPYC 9755).", "single points in r²SCAN, then r²SCAN+rVV10, then PBEsol, with the search for lower states, in our DFT code, 5 runs (113 atoms): 89 to 116 s each on 8 vCPUs (AMD EPYC 9755).", "single points in HSE06, then DD-PBE0, with the search for lower states, in our DFT code, 5 runs (113 atoms): 15 to 26 s each on one H100.", "relaxations of the film with the guest taken out, in r²SCAN at the searches' cutoff, in our DFT code, 2 runs (112 atoms): 115 to 219 s each on 4 vCPUs (AMD EPYC 9755).", "single point with r²SCAN, then the RPA, in our DFT code, 2 runs (113 atoms): 35 to 46 s each on one H100."]}